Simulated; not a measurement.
{"formula": "Ac3NpN4", "space_group": "Pmn2_1", "property": "Bader charges", "method": {"name": "r²SCAN, with Bader's analysis of the density", "program": "our DFT code", "known_error": "In our tests on over 100 crystals, our DFT code's and VASP's mean charges of an element differed by 0.01 e in the median, and by about 0.3 e at most, in perchlorates, where our DFT code's match a calculation with all the electrons."}, "notes": ["A Bader charge is not an oxidation state: in a salt it's usually smaller, and in an alloy it also counts how the atoms share the space.", "Our own script averages the atoms' charges, and gives any maximum of the density on a bond between two like atoms of a non-metal or metalloid to those atoms.", "Electrons between the atoms, as in an electride, count as an atom's unless the density has a maximum there.", "The values leave out spin–orbit coupling.", "The remaining notes are on the crystal's structure and ground state.", "A partly filled 5f shell has several states in r²SCAN, and a calculation can end in one that is up to 0.1 eV per atom above the lowest, with another gap and another ranking of the magnetic orders. In our tests, r²SCAN's volumes for metals with moments on uranium, plutonium or americium ran from 6% too small to 15% too large.", "The ground state's moments on neptunium are the spins alone, without the orbital moments that spin–orbit coupling brings. The real moments on neptunium, and their order, may be quite different, and in many such metals they vanish.", "DFT can miss strong correlation in the 5f bands of neptunium, so the real states at the Fermi level may be quite different.", "r²SCAN can give a metal moments that are too large, or that the real one lacks, and can choose the wrong order."], "caution": "The crystal's structure or ground state is in some doubt; see the notes after the results.", "values": {"mean_charges_e": {"Ac": 1.91, "Np": 1.72, "N": -1.87}, "mean_basin_volumes_Å3": {"Ac": 27.1, "Np": 24.6, "N": 20.1}}, "structure": {"cell": {"a": 8.286, "b": 7.145, "c": 6.281}, "sites": [["Ac", "2a", 0, 0.1524, 0], ["Ac", "4b", 0.2506, 0.672, 0.0006], ["Np", "2a", 0, 0.8254, 0.5022], ["N", "2a", 0, 0.1375, 0.4115], ["N", "2a", 0, 0.8254, 0.8544], ["N", "4b", 0.237, 0.6758, 0.4126]], "relaxed_in": "r²SCAN", "starting_structure": "a calculated one from the Alexandria database"}, "ground_state": {"method": "r²SCAN", "program": "our DFT code", "energy_above_hull_meV_per_atom": 3, "magnetic_order": "antiferromagnetic", "kind_of_order_is_decided_in_this_method": false}, "notes_on_the_results": {"notes": ["The remaining notes are on the crystal's structure and ground state.", "The magnetic order is undecided, since the lowest states are too close to rank with confidence.", "The ground state's bands, in r²SCAN, touch or overlap only slightly, and that functional can close a real gap.", "Spin–orbit coupling takes the ground state's density of states at the Fermi level from 0.13 to 0.32 per eV per atom."]}, "run_times": {"this_property": ["Our DFT code, r²SCAN single point with Bader charges (32 atoms, 120 k-points, spin-polarised): 2.5 min on 16 vCPUs (Intel Xeon)."]}}